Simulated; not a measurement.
{"formula": "Tl3V5O14", "space_group": "P31m", "property": "surface energy and band edges", "of": {"face": "(1 0 -1 1)", "terminations": ["O (out of VO), with Tl at 0.78 Å, O at 1.05 Å and V at 1.37 Å beneath it as cut", "O (out of VO), with O at 0.37 Å, O at 0.96 Å, V (out of VO) at 1.34 Å and O at 1.42 Å beneath it as cut"]}, "method": {"name": "r²SCAN on a slab", "program": "dft"}, "notes": ["The cut isn't flat, but goes round some atoms.", "The cut breaks 16.4 Tl–O (2.86 to 3.16 Å) and 2.5 V–O (1.92 Å) bonds per nm², besides 2.5 Tl–O (3.36 Å) contacts, for the two new faces together.", "The slab's two sides differ, so its energy and stress are their means, and any pair of numbers is in the order of the terminations.", "The slab is bare and stoichiometric. A learned potential (PET-OMat) chose its cut.", "The values leave out spin–orbit coupling.", "The remaining notes are on the crystal's structure and ground state.", "In our tests on thirteen oxides of pentavalent V, the gap in r²SCAN was from 13% narrower than the measured one to 30% wider, and more often wider."], "caution": "Some of these results are doubtful; see the notes after them.", "structure": {"cell": {"a": 8.685, "c": 5.183}, "sites": [["Tl", "3c", 0.3889, 0, 0], ["V", "2b", "1/3", "2/3", 0.4713], ["V", "3c", 0.7719, 0, 0.4792], ["O", "2b", "1/3", "2/3", 0.7857], ["O", "3c", 0.1676, 0, 0.409], ["O", "3c", 0.7539, 0, 0.7856], ["O", "6d", 0.1688, 0.7072, 0.3558]], "relaxed_in": "r²SCAN", "starting_structure": "a measured one from the Crystallography Open Database", "slab": {"atoms": 110, "thickness_A": 21.3, "surface_cell": {"a": 8.68, "b": 10.11, "gamma": 64.6}}}, "values": {"mean_surface_energy_J_per_m2": null, "ionisation_energy_eV": null, "electron_affinity_eV": null}, "ground_state": {"method": "r²SCAN", "program": "dft", "energy_above_hull_meV_per_atom": 0, "magnetic_order": "none"}, "notes_on_the_results": {"notes": ["As cut, the slab has an electric field inside, from a polar cut or from charge that passes between its sides, and it wasn't relaxed. Another termination of this face needn't have one. Such a field tilts a slab's levels, and makes its energy depend on its thickness. So its figures are unreliable, and none is given as a value."], "on_the_method": {"known_error": "None applies, since it gives no value."}}, "run_times": {"this_property": ["The learned potential PET-OMat, first guess at the structure, which DFT may not use (22 atoms): 9 s on 4 vCPUs (Intel Xeon).", "The learned potential PET-OMat, screening and relaxations of candidate slabs, 5 runs: from 2.9 min (at most 128 atoms, 1 face) to 10 min (at most 128 atoms, 12 faces) on 16 vCPUs, summing to 27 min.", "r²SCAN single point, 8 runs: from 17 s (66 atoms, 12 k-points, cell with vacuum) to 16 min (110 atoms, 42 k-points, cell with vacuum) on 16 vCPUs, summing to 36 min.", "r²SCAN single point, 6 runs: from 26 s (22 atoms, 60 k-points) to 92 s (44 atoms, 12 k-points, cell with vacuum) on 4 vCPUs (Intel Xeon), summing to 5.6 min.", "r²SCAN relaxation in a fixed cell (44 atoms, 8 k-points, cell with vacuum, 9 steps): 65 s on 4 vCPUs (AMD EPYC 9R45).", "r²SCAN relaxation in a fixed cell (66 atoms, 8 k-points, cell with vacuum, 9 steps): 77 s on 16 vCPUs (Intel Xeon).", "r²SCAN single point with band energies (66 atoms, 12 k-points, bands at 29 k-points, cell with vacuum): 46 s on 16 vCPUs (AMD EPYC).", "r²SCAN single point with band energies, 2 runs (22 atoms, bands at 1 k-point): 18 s (24 k-points) and 25 s (45 k-points) on 4 vCPUs (Intel Xeon).", "HSE06 single point with band energies (22 atoms, 45 k-points, bands at 1 k-point): 60 s on 16 vCPUs (Intel Xeon).", "HSE06 single point (44 atoms, 6 k-points, cell with vacuum): 39 s on 16 vCPUs (AMD EPYC).", "Together these used 18 vCPU-hours.", "These runs were for 4 cuts of its faces together."]}}